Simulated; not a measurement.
{"material": "amorphous Mg₀.₆Zr₀.₄O₁.₄ on GaN", "family": "amorphous insulators on GaN and silicon carbide", "design": {"channel": "GaN", "host": "Mg", "guest": "Zr", "share": 0.4, "nitrogen": 0}, "what": "one cell of amorphous Mg₀.₆Zr₀.₄O₁.₄", "formula": "Mg28Zr19O66", "method": "Quenched from the melt with the learned potential PET-MAD, which also gave the vibrations, and relaxed with its cell in r²SCAN (our DFT code). The gap with vibrations is from one snapshot, so its difference from the gap at rest is noisy. A gap is at Γ. It passes over one filled level for every 20 anions, and up to as many empty ones that are spread over fewer than ten atoms. The optical permittivity is from r²SCAN in VASP.", "check_against_measurements": {"summary": "Barriers for holes were compared with 18 photoemission values from three groups, mostly of simple oxides on GaN. A change of insulator within one group's values was 0.63 eV off, against 1.03 eV for predicting no change, but among the metal oxides alone it was hardly better than predicting no change. Barriers for electrons failed the same check (1.6 eV off, no better than no change), and oxynitrides, the interface's own dipole and the other properties are unchecked.", "properties": {"barrier for holes": {"bar": "missed, with an error in a change of 0.63 eV, where 0.5 was allowed and predicting no change gives 1.03", "least_change_taken_as_resolved": "0.65 eV"}}, "failed": {"barrier for electrons": "an error in a change of 1.63 eV, against a bar of 0.50 and 1.60 for predicting no change"}}, "known_limit": "Against 12 measured cases on GaN and SiC, ten of this method's conduction edges were within about 0.8 eV, as often high as low. MgO's was about 3 eV too low, and that of an oxide of Al and Ti 1.5 eV too high. So a change in the barrier for electrons between insulators was no better than predicting none.", "caveats": ["By our own rule, a cell is partly crystallised if its cations' strongest Bragg peak is over half a perfect crystal's. Glassy ones have 0.15 to 0.4 of it, and some lie between.", "The hybrid's gaps of these glasses can miss those of real films by about 2 eV either way. Silica's is 9.9 eV against a measured 8.9 (Afanas'ev and Stesmans, 2000), and MgO's barriers on GaN are 2.3 eV for holes and 0.1 for electrons, against a measured 1.2 and 2.8 (Supardan and colleagues, 2019)."], "quench_ps": 14.7, "partly_crystallised": false, "density_g_cm3": 4.071, "optical_permittivity_zz": 3.562, "gap_ev": {"r2scan": 4.054, "hse06": 5.095, "dielectric_dependent_pbe0": 6.123, "dielectric_dependent_pbe0_with_vibrations": 5.811}, "cations": {"Mg": {"anions_around": 5.071, "median_bond_angstrom": 2.058}, "Zr": {"anions_around": 5.842, "median_bond_angstrom": 2.1}}, "largest_force_left_ev_angstrom": 0.026, "structure_from_learned_potential": {"lattice_angstrom": [[11.238, 0.0, 0.0], [0.0, 11.238, 0.0], [0.0, 0.0, 11.238]], "sites_fractional": [["Mg", 0.1037, 0.9179, 0.3676], ["O", 0.3562, 0.9226, 0.999], ["O", 0.8035, 0.7074, 0.3612], ["O", 0.5041, 0.1525, 0.035], ["O", 0.0683, 0.3746, 0.0893], ["Mg", 0.5984, 0.912, 0.6293], ["Mg", 0.7948, 0.7812, 0.1975], ["O", 0.2305, 0.4902, 0.8621], ["O", 0.9057, 0.3865, 0.5998], ["O", 0.6279, 0.7649, 0.1652], ["O", 0.714, 0.5029, 0.7926], ["Mg", 0.9646, 0.9799, 0.6559], ["Zr", 0.3566, 0.243, 0.9938], ["O", 0.4454, 0.5551, 0.7769], ["O", 0.4697, 0.5828, 0.4932], ["O", 0.2964, 0.1625, 0.1542], ["Zr", 0.4802, 0.7914, 0.077], ["Zr", 0.0989, 0.7056, 0.6688], ["O", 0.2562, 0.6224, 0.6302], ["Mg", 0.9933, 0.2487, 0.6719], ["O", 0.6527, 0.4204, 0.4428], ["O", 0.1121, 0.731, 0.8538], ["Mg", 0.9382, 0.5034, 0.1161], ["Mg", 0.0489, 0.4113, 0.4962], ["Zr", 0.2833, 0.4452, 0.6802], ["Zr", 0.2415, 0.2082, 0.4327], ["O", 0.0638, 0.2228, 0.5016], ["O", 0.9481, 0.8398, 0.2819], ["O", 0.285, 0.1318, 0.6032], ["O", 0.5841, 0.9007, 0.9679], ["O", 0.7393, 0.6241, 0.5687], ["Mg", 0.8407, 0.5261, 0.6643], ["Zr", 0.9892, 0.9567, 0.1361], ["O", 0.9697, 0.9585, 0.4831], ["O", 0.009, 0.1093, 0.0581], ["O", 0.0307, 0.5951, 0.5104], ["Mg", 0.4647, 0.1894, 0.2405], ["Mg", 0.2684, 0.9526, 0.562], ["Zr", 0.7345, 0.1507, 0.7509], ["Zr", 0.7394, 0.3899, 0.2715], ["O", 0.1464, 0.3328, 0.7255], ["O", 0.0381, 0.0766, 0.2828], ["O", 0.1504, 0.7493, 0.3732], ["Mg", 0.3042, 0.9841, 0.1636], ["Mg", 0.7593, 0.7445, 0.6916], ["O", 0.3822, 0.8291, 0.2367], ["O", 0.6292, 0.2496, 0.6363], ["Mg", 0.2309, 0.7236, 0.2137], ["Mg", 0.2113, 0.1639, 0.7627], ["Mg", 0.1115, 0.2075, 0.1588], ["Zr", 0.808, 0.8748, 0.4421], ["O", 0.7725, 0.0264, 0.3675], ["Mg", 0.6222, 0.2883, 0.0321], ["O", 0.0845, 0.601, 0.1891], ["O", 0.1851, 0.2251, 0.9332], ["Zr", 0.088, 0.3791, 0.9058], ["Mg", 0.68, 0.0697, 0.227], ["Mg", 0.607, 0.6413, 0.8298], ["O", 0.4845, 0.375, 0.9365], ["Mg", 0.8104, 0.4009, 0.9034], ["O", 0.6433, 0.5422, 0.2586], ["O", 0.3656, 0.8098, 0.5179], ["O", 0.5866, 0.0457, 0.7544], ["O", 0.2346, 0.3976, 0.5147], ["O", 0.9257, 0.6725, 0.7253], ["O", 0.8479, 0.6595, 0.082], ["O", 0.3184, 0.4095, 0.0803], ["O", 0.8296, 0.0356, 0.8557], ["O", 0.5769, 0.7622, 0.7081], ["O", 0.1231, 0.8696, 0.6315], ["O", 0.7895, 0.9596, 0.1291], ["O", 0.8279, 0.266, 0.3747], ["O", 0.1588, 0.3119, 0.302], ["O", 0.6154, 0.8228, 0.4441], ["O", 0.3819, 0.1484, 0.8203], ["Mg", 0.9833, 0.1219, 0.8944], ["O", 0.9571, 0.512, 0.9293], ["Zr", 0.3845, 0.5343, 0.9521], ["Zr", 0.4632, 0.9057, 0.3882], ["Zr", 0.6396, 0.6156, 0.4279], ["O", 0.6924, 0.2699, 0.8725], ["O", 0.9386, 0.2864, 0.8469], ["Zr", 0.7589, 0.9099, 0.9571], ["Zr", 0.9887, 0.6524, 0.3438], ["O", 0.9472, 0.8618, 0.9843], ["O", 0.7862, 0.8984, 0.6213], ["O", 0.4095, 0.2592, 0.3953], ["O", 0.8531, 0.1475, 0.6094], ["O", 0.9034, 0.4888, 0.2929], ["O", 0.2975, 0.5717, 0.2953], ["O", 0.156, 0.8811, 0.1357], ["Mg", 0.4777, 0.0239, 0.9118], ["Mg", 0.2934, 0.6562, 0.4477], ["O", 0.4329, 0.3472, 0.653], ["O", 0.5151, 0.0275, 0.2693], ["Zr", 0.9306, 0.1305, 0.4196], ["O", 0.7644, 0.7515, 0.8695], ["Mg", 0.5722, 0.3923, 0.7744], ["O", 0.0585, 0.0905, 0.746], ["Mg", 0.68, 0.5948, 0.0978], ["Mg", 0.2155, 0.8152, 0.9733], ["Zr", 0.9368, 0.6919, 0.9142], ["Mg", 0.7606, 0.3114, 0.532], ["O", 0.5415, 0.6307, 0.9915], ["O", 0.2582, 0.0164, 0.3926], ["O", 0.7567, 0.42, 0.0782], ["O", 0.6365, 0.2469, 0.2079], ["Mg", 0.4373, 0.6842, 0.6387], ["Zr", 0.4643, 0.1582, 0.6517], ["O", 0.4857, 0.0163, 0.5413], ["Zr", 0.2018, 0.4567, 0.2091], ["Mg", 0.474, 0.4021, 0.476], ["O", 0.3167, 0.6828, 0.0437]]}, "structure_after_r2scan": {"lattice_angstrom": [[11.05, -0.13, 0.046], [-0.13, 11.326, -0.23], [0.046, -0.23, 11.316]], "sites_fractional": [["Mg", 0.1035, 0.9188, 0.3553], ["O", 0.3574, 0.9221, 0.0056], ["O", 0.805, 0.7058, 0.3613], ["O", 0.4995, 0.1566, 0.0357], ["O", 0.0618, 0.373, 0.0887], ["Mg", 0.6, 0.9097, 0.6281], ["Mg", 0.7926, 0.7821, 0.1966], ["O", 0.2278, 0.4966, 0.8638], ["O", 0.9094, 0.3866, 0.5974], ["O", 0.6205, 0.7633, 0.1809], ["O", 0.7147, 0.5032, 0.7938], ["Mg", 0.9697, 0.9757, 0.6515], ["Zr", 0.3509, 0.2414, 0.9932], ["O", 0.4458, 0.5542, 0.779], ["O", 0.468, 0.5818, 0.4953], ["O", 0.2898, 0.1656, 0.1539], ["Zr", 0.4805, 0.7935, 0.0816], ["Zr", 0.1014, 0.706, 0.6728], ["O", 0.2591, 0.6248, 0.6341], ["Mg", 0.9951, 0.2511, 0.6691], ["O", 0.6524, 0.4171, 0.4434], ["O", 0.113, 0.732, 0.8562], ["Mg", 0.9334, 0.5049, 0.1141], ["Mg", 0.054, 0.4084, 0.488], ["Zr", 0.2874, 0.448, 0.682], ["Zr", 0.2427, 0.2053, 0.4271], ["O", 0.068, 0.2233, 0.5021], ["O", 0.9448, 0.8439, 0.2795], ["O", 0.288, 0.1318, 0.5961], ["O", 0.5878, 0.9025, 0.976], ["O", 0.7403, 0.6207, 0.5684], ["Mg", 0.8379, 0.5237, 0.6624], ["Zr", 0.9881, 0.9593, 0.1366], ["O", 0.9758, 0.9628, 0.4795], ["O", 0.0043, 0.1079, 0.0583], ["O", 0.0387, 0.5925, 0.5041], ["Mg", 0.4669, 0.188, 0.2321], ["Mg", 0.2633, 0.952, 0.5536], ["Zr", 0.7404, 0.1523, 0.753], ["Zr", 0.7403, 0.3868, 0.2744], ["O", 0.1507, 0.3331, 0.7269], ["O", 0.0396, 0.081, 0.2825], ["O", 0.1484, 0.7538, 0.3728], ["Mg", 0.307, 0.9869, 0.1734], ["Mg", 0.762, 0.7456, 0.6891], ["O", 0.3795, 0.8286, 0.2392], ["O", 0.6326, 0.249, 0.6425], ["Mg", 0.2309, 0.7219, 0.2148], ["Mg", 0.2124, 0.1667, 0.7558], ["Mg", 0.1036, 0.2105, 0.1626], ["Zr", 0.8111, 0.8751, 0.4399], ["O", 0.7689, 0.0231, 0.3705], ["Mg", 0.6239, 0.2885, 0.0326], ["O", 0.0821, 0.6014, 0.1886], ["O", 0.1781, 0.2238, 0.9286], ["Zr", 0.088, 0.3812, 0.9064], ["Mg", 0.6823, 0.0681, 0.2295], ["Mg", 0.6078, 0.6433, 0.8301], ["O", 0.4798, 0.3737, 0.9351], ["Mg", 0.8085, 0.4041, 0.9025], ["O", 0.6376, 0.5339, 0.2617], ["O", 0.367, 0.8129, 0.5133], ["O", 0.5893, 0.0445, 0.7548], ["O", 0.2444, 0.3985, 0.5162], ["O", 0.9269, 0.6675, 0.7255], ["O", 0.8424, 0.6598, 0.0796], ["O", 0.3127, 0.4104, 0.0782], ["O", 0.8308, 0.0404, 0.8578], ["O", 0.5776, 0.7641, 0.7105], ["O", 0.1226, 0.868, 0.6345], ["O", 0.7899, 0.9578, 0.1296], ["O", 0.8295, 0.2636, 0.3733], ["O", 0.1514, 0.3199, 0.3081], ["O", 0.618, 0.82, 0.4494], ["O", 0.3802, 0.1424, 0.8204], ["Mg", 0.9915, 0.1275, 0.8945], ["O", 0.9589, 0.5125, 0.9302], ["Zr", 0.3841, 0.5333, 0.9543], ["Zr", 0.4702, 0.9037, 0.3862], ["Zr", 0.6388, 0.6132, 0.4288], ["O", 0.6898, 0.2719, 0.8729], ["O", 0.936, 0.2862, 0.8436], ["Zr", 0.7644, 0.913, 0.9544], ["Zr", 0.9891, 0.6521, 0.3454], ["O", 0.9486, 0.8607, 0.9832], ["O", 0.7943, 0.8962, 0.6209], ["O", 0.4097, 0.26, 0.3856], ["O", 0.8512, 0.1493, 0.6044], ["O", 0.9021, 0.4878, 0.2906], ["O", 0.2952, 0.5737, 0.2954], ["O", 0.1544, 0.8822, 0.1437], ["Mg", 0.4794, 0.0212, 0.9149], ["Mg", 0.2885, 0.6573, 0.449], ["O", 0.4332, 0.3434, 0.6548], ["O", 0.5104, 0.0261, 0.2635], ["Zr", 0.9293, 0.1312, 0.422], ["O", 0.7648, 0.7531, 0.8667], ["Mg", 0.5729, 0.3891, 0.7762], ["O", 0.0565, 0.0945, 0.7397], ["Mg", 0.6737, 0.5895, 0.1043], ["Mg", 0.2152, 0.814, 0.9811], ["Zr", 0.934, 0.6894, 0.9137], ["Mg", 0.7588, 0.3092, 0.5314], ["O", 0.5433, 0.6329, 0.993], ["O", 0.2599, 0.0164, 0.3857], ["O", 0.7551, 0.4205, 0.0785], ["O", 0.6434, 0.2408, 0.2043], ["Mg", 0.4375, 0.6848, 0.6397], ["Zr", 0.4673, 0.1553, 0.6543], ["O", 0.4943, 0.0179, 0.5378], ["Zr", 0.1963, 0.4568, 0.2093], ["Mg", 0.467, 0.4015, 0.4766], ["O", 0.3155, 0.6834, 0.0466]]}, "run_times": ["r²SCAN and HSE06 on the channel's crystal in our DFT code (4 atoms): 11 s on 16 vCPUs (Intel Xeon).", "melt, quench and vibrations of the glass with PET-MAD, 6 runs (113 atoms): 1,947 to 2,046 s each on 4 vCPUs (AMD EPYC).", "r²SCAN relaxation of the glass in our DFT code, 6 runs (113 atoms): 136 to 338 s each on 16 vCPUs (AMD EPYC, Intel Xeon).", "levels of the glass in our DFT code, once with HSE06 and twice with dielectric-dependent PBE0, 6 runs (113 atoms): 216 to 600 s each on 16 vCPUs (AMD EPYC, Intel Xeon).", "melt and quench of the insulator on the channel with PET-MAD, 10 runs (297 atoms): 811 to 1,640 s each on 16 vCPUs (AMD EPYC, Intel Xeon).", "r²SCAN relaxation of the stack in our DFT code, 10 runs (387 atoms): 334 to 731 s each on 16 vCPUs (AMD EPYC)."]}